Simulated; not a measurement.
{"formula": "Na2TiO3", "space_group": "C2/c", "property": "spin–orbit splittings at the band edges", "method": {"name": "r²SCAN with spin–orbit coupling", "program": "dft", "known_error": "In our tests on 11 semiconductors with no atom heavier than tellurium, r²SCAN's split-off energies were typically 5% under the measured ones (in Carrier and Wei, arXiv:cond-mat/0403409), while its gaps are usually too narrow, and its spin splittings have had only one test against measurement (Sakano et al., arXiv:1205.3005)."}, "notes": ["The bands, and so the gap, were made self-consistent with spin–orbit coupling, with no atom moved.", "The crystal has an inversion, which with time reversal keeps every level twofold, so no band's spins are split.", "Coordinates of k are in the reciprocal axes of the conventional cell.", "The remaining notes are on the crystal's structure and ground state.", "In a wide-gap oxide of Ti, V, Nb, Ta, Mo or W, the gap in r²SCAN is typically 0 to 15% below the measured edge of absorption, by our tests."], "values": {"r²SCAN_gap_without_the_coupling_eV": 4.15, "r²SCAN_gap_with_the_coupling_eV": 4.15, "valence_top_at": "Γ", "conduction_bottom_at": "near k = (0.44, 0.01, −0.23)", "valence_spin_splitting_meV": 0, "valence_spin_splitting_coefficient_α_eV_Å": 0, "conduction_spin_splitting_meV": 0, "conduction_spin_splitting_coefficient_α_eV_Å": 0}, "structure": {"cell": {"a": 9.891, "b": 6.445, "c": 5.531, "beta": 115.64}, "sites": [["Na", "8f", 0.1651, 0.0828, 0.0637], ["Ti", "4e", 0, 0.4161, 0.25], ["O", "4e", 0, 0.1415, 0.25], ["O", "8f", 0.1364, 0.4483, 0.065]], "relaxed_in": "r²SCAN", "starting_structure": "a calculated one from the Materials Cloud three-dimensional crystals database, as copied in the data set Massive Atomic Diversity"}, "ground_state": {"method": "r²SCAN", "program": "dft", "energy_above_hull_meV_per_atom": 0, "magnetic_order": "none"}, "notes_on_the_results": {"notes": ["Without the coupling, the valence edge at Γ has three levels within 240 meV. With it, the second pair of levels there lies 70 meV lower than the first, and the third 240 meV lower. The closest fit to one threefold level has a split-off energy of under 1 meV. That doesn't count as a value, since unrelated levels can fit so small an energy by chance.", "Without the coupling, the conduction edge isn't a threefold level that lies clear of the other bands, so it gets no split-off energy."]}, "run_times": {"this_property": ["r²SCAN+SOC single point with band energies (12 atoms, 60 k-points, with a search for the band edges over many further k-points): 8 s on 16 vCPUs (AMD EPYC)."]}}